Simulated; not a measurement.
{"formula": "AgCuAl2Se4", "space_group": "I-42m", "property": "point defect", "of": {"defect": "Ag on Cu's site"}, "method": {"name": "r²SCAN supercell at one k-point, searched from several starting structures in PBEsol, corrected for its size, and set against HSE06's band edges", "program": "VASP 6.6.1, with our DFT code for the band edges and the permittivity, and pydefect 0.10.1 for the correction", "known_error": "This sort of defect wasn't checked systematically, but donors' levels deeper than 0.1 eV were 0.4 eV from measured ones on average, and anion vacancies' 0.6 eV; formation energies were 0.5 eV off for Schottky and Frenkel pairs, nearly all in halides, and a like calculation of neutral oxygen vacancies was 0.8 eV off."}, "notes": ["Charges from +2 to −2 were calculated, in a supercell of 48 atoms whose images lie 10.6 Å apart. There, at one mean-value k-point, away from Γ, VASP relaxed 14 defect structures with PBEsol, and then, with r²SCAN, the best at each charge that the defect held. A relaxation stops, often at its first step in the second functional, once it is predicted to gain under 4 meV more in the first or 8 meV in the second, and that gain is counted. One that runs out of steps may have up to 50 meV left. The size correction (after Kumagai and Oba) uses a static permittivity of 8.3 to 8.9 by axis.", "Where Ag has a partly filled d or f shell, its levels are less sure, since r²SCAN misplaces such a shell.", "An electron that might trap itself beside it wasn't sought. Only the nearest neighbours are listed, so longer bonds may be left out.", "The remaining notes are on the crystal's structure and ground state.", "r²SCAN puts Cu's and Ag's filled d levels too high, so such a compound's gap is typically 0.6 to 1.1 eV too narrow, and can close."], "caution": "Some of these results are doubtful; see the notes after them.", "values": {"host_band_gap_eV": 1.75, "stable_charges": [0], "transition_levels": [], "formation_energy_with_fermi_level_at_valence_band_top_eV": {"0": 0.17}, "formation_energy_with_fermi_level_in_mid_gap_eV": 0.17, "growth_for_these_energies": {"favours_the_defect": "most", "chemical_potentials_from_elements_at_0_K_eV": {"Ag": 0.0, "Cu": -0.05}, "in_equilibrium_with": ["the phases into which the crystal would decompose, in its place", "solid AgAlSe₂ from the Materials Project", "solid CuAlSe₂ from the Materials Project"]}}, "structure": {"cell": {"a": 5.595, "c": 11.775}, "sites": [["Ag", "2a", 0, 0, 0], ["Cu", "2b", 0, 0, 0.5], ["Al", "4d", 0, 0.5, 0.25], ["Se", "8i", 0.2346, 0.2346, 0.368]], "relaxed_in": "r²SCAN", "starting_structure": "a calculated one from the Alexandria database"}, "ground_state": {"method": "r²SCAN", "program": "our DFT code", "energy_above_hull_meV_per_atom": 34, "magnetic_order": "none"}, "notes_on_the_results": {"notes": ["Aligned by the mean electrostatic potential, HSE06's valence-band top lies 0.59 eV below r²SCAN's, and its conduction-band bottom 0.07 eV above r²SCAN's, whose gap is 1.09 eV with the supercell's settings. Unless it is said below, a deep level stays put while those edges move, so its depth changes by that edge's shift.", "The defect is neutral at every Fermi level, with no level in the gap.", "At a charge of 0, it has 4 Se at 2.59 Å, where Cu had 4 Se at 2.42 Å.", "These energies put the crystal 34 meV per atom above its competing phases of other formulas, so it is taken as level with them, which narrows the chemical potentials' range or fixes them."]}, "run_times": {"this_property": ["Our DFT code, r²SCAN single point (8 atoms, 75 k-points): 11 s on 4 vCPUs (Intel Xeon Platinum 8488C).", "Our DFT code, HSE06 single point (8 atoms, 75 k-points): 35 s on 16 vCPUs (Intel Xeon).", "Our DFT code, r²SCAN single point with band energies (8 atoms, 147 k-points, bands at 4 k-points): 12 s on 4 vCPUs (Intel Xeon).", "Our DFT code, r²SCAN DFPT Γ-point phonons, permittivity and Born charges with their ground state (8 atoms, 147 k-points, 8×8×8 k-mesh for the density and further k-points of its own for the field's response): 3.2 min on 4 vCPUs (Intel Xeon 6975P-C).", "pydefect, finite-size charge corrections, 11 runs: 2 to 3 s each on 4 vCPUs (Intel Xeon), summing to 28 s.", "Its runs, timed or not, include those on the perfect crystal, and any on an element, but not those behind its hull of competing phases."]}}